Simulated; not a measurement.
{"formula": "C28H24Cu2N6O12", "space_group": "P-1", "property": "relaxed structure and formation energy", "method": {"name": "r²SCAN+rVV10", "program": "dft", "known_error": "On molecular and organic crystals with hydrogen in our tests, none with a Hubbard U, it put 14 formation energies 0.1 eV per atom below their measured enthalpies, and made volumes 5% too small, on average. Its competing phases and elements may have used any of our builds. Put on one zero, their energies agreed within 0.13 meV per atom in nine of ten, but about one magnetic run in fifty ended in another state."}, "notes": ["The hull is built from a list of measured and predicted phases of these elements, in the same method. Most of those were relaxed by a learned potential and then loosely by DFT, which in a few left the potential's cell as it was.", "The formula unit of a net moment is CuC₁₄O₆N₃H₁₂.", "In our tests the cohesive energies of 22 transition metals missed by 0.4 eV per atom on average, and a compound carries its elements' errors in proportion.", "The formation energy leaves out zero-point energy, which matters with so much hydrogen.", "The cohesive energy is relative to free atoms, and not to free molecules.", "An organic compound can lie far above the hull and still keep, since its bonds change only over high barriers.", "The groups are judged by their atoms' distances, and leave out bonds to metals.", "A label such as N1 counts that element's sites, in the structure's order.", "The formation energy is relative to N₂ molecules, H₂ molecules, fcc Cu, graphite and O₂ molecules.", "Our list of phases has no other structure of this formula, so none was compared.", "r²SCAN binds monovalent Cu in oxides too weakly against divalent Cu and the metal, by about 0.1 eV for each Cu atom in our test against measurement. So it makes Cu₂O unstable against CuO and Cu, though the real one is stable.", "Without a U, the gap in r²SCAN+rVV10 of a compound with moments on an open d shell can be several times too narrow.", "r²SCAN+rVV10 can choose the wrong magnetic order, or give one to a crystal that really has none."], "caution": "Some of these results are doubtful; see the notes after them.", "values": {"formation_energy_eV_per_atom": -0.269, "energy_above_hull_meV_per_atom": 300, "cohesive_energy_eV_per_atom": 5.03, "band_gap_eV": 1.85, "gap_is_direct": false, "least_direct_gap_eV": 1.88, "density_g_per_cm3": 1.9, "volume_Å3_per_atom": 9.28, "magnetic_order": "antiferromagnetic", "kind_of_order_is_decided_in_this_method": false, "net_moment_μB_per_formula_unit": 0.0, "covalent_groups_of_non_metals_per_formula_unit": {"NO3": 2, "C12H8N2": 2, "H2O": 2, "C4H4O4": 1}, "dimensions_of_bonding": 0, "is_polar": false, "nearest_neighbours_Å": {"H–O": 0.99, "H–C": 1.08, "N–O": 1.24, "C–O": 1.25, "N–C": 1.32, "C–C": 1.36, "Cu–O": 1.93}, "neighbours": {"N1": "3 O (2 at 1.24 and 1 at 1.29 Å)", "N2 and N3": "2 C at 1.32 to 1.35 Å (119° apart) and 1 Cu at 1.98 to 2.00 Å", "H1, H2, H3, H4, H6, H8, H9, H10, H11 and H12": "1 C at 1.08 to 1.10 Å", "H5 and H7": "1 O at 0.99 to 1.02 Å, facing 1 O at 1.55 to 1.69 Å (O–H···O 164 to 165°)", "Cu": "4 O (2 at 1.93 to 1.98 and 2 at 2.49 to 2.54 Å) and 2 N at 1.98 and 2.00 Å [CuO₄N₂ octahedron, uneven bonds, angles 81 to 96°]", "C1, C2, C5, C7, C11 and C12": "1 H at 1.08 to 1.09 Å and 2 C at 1.36 to 1.43 Å (C–C–C 119 to 121°)", "C3 and C13": "1 H at 1.08 Å, 1 N at 1.32 to 1.33 Å and 1 C at 1.40 Å (N–C–C 122°)", "C4 and C9": "3 C at 1.41 to 1.43 Å", "C6 and C8": "1 N at 1.35 Å and 2 C at 1.41 to 1.42 Å", "C10": "2 O at 1.25 and 1.28 Å (125° apart) and 1 C at 1.51 Å", "C14": "2 H at 1.09 and 1.10 Å (106° apart) and 2 C at 1.51 Å (C–C–C 114°)", "O1": "1 N at 1.29 Å and 1 Cu at 2.49 Å (N–O–Cu 115°)", "O2 and O3": "1 N at 1.24 Å", "O4": "2 H at 0.99 and 1.02 Å (108° apart) and 2 Cu at 1.98 and 2.54 Å (Cu–O–Cu 99°)", "O5": "1 C at 1.25 Å", "O6": "1 C at 1.28 Å and 1 Cu at 1.93 Å (C–O–Cu 129°)"}, "shortest_distances_of_other_pairs_Å": {"Cu–C": 2.78, "Cu–Cu": 3.45}, "lowest_mixture_of_other_formulas": [{"formula": "NH4HCO3", "space_group": "Pccn", "share_of_atoms": 0.417, "formation_energy_eV_per_atom": -0.965, "structure_is_from": "the Materials Project"}, {"formula": "C", "share_of_atoms": 0.326}, {"formula": "NH4CH2O2N", "space_group": "Ibam", "share_of_atoms": 0.229, "formation_energy_eV_per_atom": -0.731, "structure_is_from": "the Materials Project"}, {"formula": "Cu", "share_of_atoms": 0.028}], "energy_above_that_mixture_meV_per_atom": 300}, "structure": {"cell": {"a": 6.66, "b": 10.282, "c": 10.766, "alpha": 69.32, "beta": 80.74, "gamma": 76.44}, "sites": [["N", "2i", 0.0272, 0.1984, 0.2392], ["N", "2i", 0.2304, 0.5832, 0.1889], ["N", "2i", 0.4231, 0.3295, 0.3262], ["H", "2i", 0.0043, 0.076, 0.8942], ["H", "2i", 0.0035, 0.8779, 0.3473], ["H", "2i", 0.0756, 0.6923, 0.5747], ["H", "2i", 0.1351, 0.7308, 0.0104], ["H", "2i", 0.1805, 0.57, 0.9085], ["H", "2i", 0.237, 0.4496, 0.7054], ["H", "2i", 0.3201, 0.4145, 0.9196], ["H", "2i", 0.361, 0.0098, 0.8945], ["H", "2i", 0.3755, 0.9506, 0.4239], ["H", "2i", 0.3756, 0.983, 0.136], ["H", "2i", 0.4048, 0.8643, 0.6707], ["H", "2i", 0.4423, 0.2084, 0.7083], ["Cu", "2i", 0.3526, 0.4123, 0.1372], ["C", "2i", 0.0611, 0.82, 0.17], ["C", "2i", 0.0649, 0.7942, 0.3042], ["C", "2i", 0.1418, 0.7112, 0.1155], ["C", "2i", 0.1508, 0.6574, 0.3847], ["C", "2i", 0.1511, 0.6154, 0.5259], ["C", "2i", 0.2373, 0.5566, 0.3207], ["C", "2i", 0.2396, 0.4817, 0.5979], ["C", "2i", 0.3351, 0.4183, 0.3954], ["C", "2i", 0.3373, 0.3796, 0.5342], ["C", "2i", 0.4349, 0.1852, 0.0242], ["C", "2i", 0.4385, 0.2415, 0.6011], ["C", "2i", 0.4643, 0.8462, 0.4715], ["C", "2i", 0.4761, 0.7986, 0.6097], ["C", "2i", 0.4934, 0.026, 0.0583], ["O", "2i", 0.0141, 0.3333, 0.1887], ["O", "2i", 0.0318, 0.8652, 0.823], ["O", "2i", 0.0979, 0.1353, 0.3491], ["O", "2i", 0.307, 0.5025, 0.9454], ["O", "2i", 0.3653, 0.2615, 0.9149], ["O", "2i", 0.4615, 0.2298, 0.1158]], "relaxed_in": "r²SCAN+rVV10", "before_relaxation": {"source": "a measured one from the Crystallography Open Database", "space_group": "P-1", "cell": {"a": 6.939, "b": 10.346, "c": 10.857, "alpha": 69.73, "beta": 81.35, "gamma": 75.69}, "sites": [["N", "2i", 0.0283, 0.2016, 0.2347], ["N", "2i", 0.2255, 0.5801, 0.1899], ["N", "2i", 0.4204, 0.3291, 0.3238], ["H", "2i", 0.0054, 0.0957, 0.8784], ["H", "2i", 0.0047, 0.8597, 0.3432], ["H", "2i", 0.0941, 0.6761, 0.5683], ["H", "2i", 0.1284, 0.7284, 0.0289], ["H", "2i", 0.1914, 0.5793, 0.8979], ["H", "2i", 0.2463, 0.4551, 0.6848], ["H", "2i", 0.3241, 0.4207, 0.9179], ["H", "2i", 0.3693, 0.0045, 0.9121], ["H", "2i", 0.3844, 0.9323, 0.4361], ["H", "2i", 0.4069, 0.9859, 0.1257], ["H", "2i", 0.4138, 0.8581, 0.6611], ["H", "2i", 0.4549, 0.2109, 0.6852], ["Cu", "2i", 0.3497, 0.4102, 0.1358], ["C", "2i", 0.0536, 0.8151, 0.1744], ["C", "2i", 0.0592, 0.7889, 0.306], ["C", "2i", 0.1361, 0.7088, 0.1185], ["C", "2i", 0.1484, 0.6535, 0.3847], ["C", "2i", 0.1542, 0.6119, 0.5245], ["C", "2i", 0.2328, 0.5542, 0.3206], ["C", "2i", 0.2459, 0.4802, 0.5939], ["C", "2i", 0.3344, 0.4167, 0.3937], ["C", "2i", 0.342, 0.3792, 0.53], ["C", "2i", 0.4408, 0.1856, 0.0213], ["C", "2i", 0.4482, 0.2424, 0.5943], ["C", "2i", 0.4592, 0.8434, 0.4775], ["C", "2i", 0.4763, 0.798, 0.6135], ["C", "2i", 0.4989, 0.0273, 0.0549], ["O", "2i", 0.0199, 0.3336, 0.1831], ["O", "2i", 0.0383, 0.8596, 0.821], ["O", "2i", 0.1022, 0.1388, 0.3404], ["O", "2i", 0.3089, 0.5021, 0.9449], ["O", "2i", 0.3769, 0.2607, 0.9131], ["O", "2i", 0.4648, 0.2309, 0.1118]]}}, "measured": ["Measured at 298 K: a = 6.939 Å, b = 10.346 Å, c = 10.857 Å, α = 69.73°, β = 81.35° and γ = 75.69° (Ghoshal et al., Dalton transactions, 2004; COD 7014125). The relaxed volume is 5.5% smaller. In the measured cell, the relaxed fractional coordinates put every atom but H within 0.10 Å of its measured place, and every H within 0.25 Å. A measured place of H is often rough, above all where it was found with X-rays, which hardly see H and put it too near the atom that it is bonded to."], "notes_on_the_results": {"notes": ["DFT reaches this structure both by itself and after a learned potential has taken the relaxation's first steps. No distortion of lower symmetry was looked for, except any that an order of spins or orbitals brings, so the crystal may be unstable against one.", "The lowest orders that were compared lie within 1 meV per magnetic atom of each other, so in this method the crystal would order only below about 10 K, if at all, unless other pairs of spins couple more strongly.", "Some of its opposed spins lie within one molecule or ion, so they may only be paired there, with no long-range order.", "Its volume ends 5% smaller than in the measured structure from which it began. The calculation leaves out thermal and zero-point expansion.", "Through its 3 O, N1 shares a corner with 1 Cu. Through its 4 O, Cu shares an edge with 1 Cu, and a corner with 1 N. That count leaves out C.", "The strongest bonds, judged by their lengths, form separate Cu₂C₂₈O₁₂N₆H₂₄ groups, and the shortest contact between those is H–O at 1.69 Å. Between atoms other than H it is Cu–O at 2.54 Å.", "The magnetic order is undecided, since the lowest states are too close to rank with confidence.", "The gap depends on the order: in r²SCAN+rVV10 and on the same k-points, another state, with a net moment of 1.0 μB per formula unit, has a gap that is 0.07 eV narrower.", "The band gap is indirect, from the zone-boundary point k = (0, 0.5, 0) to the zone-boundary point k = (0.5, 0.5, 0.5). The least direct gap lies at the zone-boundary point k = (0, 0.5, 0). Here k is in the reciprocal axes of the conventional cell."]}, "run_times": {"relaxation_and_ground_state": ["The learned potential PET-MAD, first guess at the structure, which DFT may not use (72 atoms): 49 s on 4 vCPUs (AMD EPYC).", "r²SCAN+rVV10 single point, 24 runs: from 9 s (72 atoms, 12 k-points, light settings) to 31 s (144 atoms, 6 k-points, spin-polarised, light settings) on 16 vCPUs, summing to 7.3 min.", "r²SCAN+rVV10 relaxation, 6 runs (spin-polarised): from 23 s (72 atoms, 18 k-points, 2 steps) to 3.0 min (72 atoms, 72 k-points, 2 steps) on 16 vCPUs, summing to 8.8 min.", "r²SCAN+rVV10 single point with band energies, 2 runs (72 atoms, 72 k-points, spin-polarised): 3.5 min (bands at 68 k-points) and 4.7 min (bands at 90 k-points) on 16 vCPUs (Intel Xeon).", "Together these used 6.6 vCPU-hours."]}}